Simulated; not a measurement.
{"material": "amorphous SiO₂/largely crystalline HfO₂ with an oxide layer of 50% Al and 50% Tc", "family": "dipole layers between amorphous silica and largely crystalline hafnia", "design": {"dopant": "Tc", "codopant": "Al", "share": 50}, "added_cations_1e14_per_cm2": {"Al": 3.63, "Tc": 3.63}, "method": "Learned potentials made this structure. NEP89 quenched the two films, and PET-MAD relaxed them, and then, with every mass set to 25 u, melted the middle of the stack at 5000 K, held it at 3200 K for 4.5 ps, cooled it to 1400 K in 9 ps and then to 100 K, and relaxed it. r²SCAN at 500 eV (PAW, Γ point, dipole correction) then relaxed it for up to 12 steps, towards 0.12 eV/Å. Atoms tagged 0 stayed where the potentials put them, and those tagged 2 moved as one body. The undoped stacks' and crystalline oxides' values were calculated beforehand in the DFT code, with the same PAW files. A threshold shift is the vacuum step of a blank, which is the same stack with a layer of HfO₂, less this stack's. In trials with Tc alone, no chain of bonds joined the silica to the hafnia in 8 of 11 cells. The shift of such a cell is that of two separate faces with the oxide between them, and not of a bonded gate stack.", "check_against_measurements": "This method missed its check: for six elements, differences between mean shifts were 0.32 V off, where 0.25 was allowed and predicting no change gives 0.44. That supports a large change's direction, and not its size. The other quantities are unchecked. Measured with Al alone, in other stacks: +40 mV for each 10¹⁴/cm² (Suarez-Segovia et al., IEEE Electron Device Letters), and +0.12 V for 0.56 nm of its oxide (Zheng et al., IEEE Transactions on Electron Devices, 2022). No measured shift was compared for Tc.", "limits": "There is no silicon channel, gate metal or fixed charge, and the layer was put at the interface by hand. The potentials have no explicit long-range electrostatics. PET-MAD's energies favour large dipoles more than r²SCAN's do, so it probably exaggerates differences between layers. The slab's free faces can set its gap. The melt's height is fixed by an assumed volume for each oxide, which the added thickness mostly repeats.", "note": "This is one small glass. Its step scatters from glass to glass by 0.6 to 1.2 V, depending on the layer, so only the mean of many is a prediction. A state's shares are as the DFT code divides it among the atoms, and another division would give other shares.", "zero_of_the_shifts": "The blank only adds HfO₂ to HfO₂, which should shift nothing, yet its vacuum step lies 0.26 ± 0.05 V from that of the stack with no layer, for an unknown cause. So the zero of these shifts is unsure by about that much, and those from the blank were mostly more negative than the measured ones.", "r2SCAN": {"vacuum_step_hafnia_less_silica_eV": -0.937, "slab_gap_eV": 1.289, "highest_filled_state_shares": {"O": 0.96, "Si": 0.0, "Hf": 0.04, "Al": 0.0, "Tc": 0.0}, "lowest_empty_state_shares": {"O": 0.47, "Si": 0.0, "Hf": 0.03, "Al": 0.0, "Tc": 0.5}, "threshold_shift_V": -0.689, "largest_force_left_eV_per_angstrom": 0.622, "dopants": {"Al": {"effective_coordination_number": 4.16, "oxygen_bond_angstrom": 1.795, "share_of_its_oxygens_on_Si": 0.06, "share_of_its_oxygens_on_Hf": 0.94}, "Tc": {"effective_coordination_number": 4.09, "oxygen_bond_angstrom": 1.738, "share_of_its_oxygens_on_Si": 0.0, "share_of_its_oxygens_on_Hf": 0.61}}, "Si_O_Si_bridges": 47, "oxygens_on_one_Si": 2, "O_O_bonds": 0}, "structure_from_the_learned_potentials": {"cell_angstrom": [10.5, 10.5, 31.0], "elements": "O Si O O O O O O O O O O O Si Si Si O O Si Si O O O O Si Si O Si Si O Si O Si O O O O Si O Si Si O O O Si O O O O O Si O O O O O O O Si O Si O Si O O Si Si Si Si O O O O Hf O O O Hf O O O Hf O O Hf O O Hf Hf O O Hf O O O O Hf O O O O Hf Hf O Hf O Hf Hf O Hf O O O Hf O O Hf O O Hf O O O Hf Hf O Hf O O O O Hf Hf O O Hf O O O O O Hf O O Al O O O O O O Tc Al O Tc O Tc Al O O Tc O O O O O O O Al O O O", "tags": "1001100011101111001100100000111001101100011111010110100111100001110011001211212221112211222111111221212222212112122211212211211122122112211122211111111111111111111111111111", "positions_angstrom": [[7.511, 9.151, 12.335], [8.002, 7.991, 6.338], [7.133, 3.147, 7.709], [7.863, 6.591, 9.785], [1.286, 6.383, 10.927], [8.863, 3.274, 5.802], [6.727, 7.056, 5.952], [1.797, 2.548, 8.788], [9.787, 7.512, 12.431], [4.028, 5.797, 12.824], [1.396, 6.18, 13.503], [3.029, 1.208, 6.874], [9.962, 10.186, 12.376], [6.214, 10.157, 12.072], [9.561, 3.549, 13.178], [2.938, 6.73, 13.632], [7.755, 9.486, 5.677], [6.931, 1.698, 5.452], [4.546, 4.784, 11.638], [3.208, 9.596, 12.296], [6.109, 5.636, 8.084], [7.339, 0.576, 7.813], [0.606, 4.212, 9.929], [2.779, 5.827, 8.69], [5.842, 5.8, 6.497], [6.678, 1.872, 8.58], [9.803, 2.257, 8.257], [6.895, 0.259, 6.254], [4.702, 9.13, 9.795], [10.055, 4.853, 12.34], [0.343, 6.26, 12.267], [10.271, 7.116, 8.47], [10.006, 3.238, 6.939], [2.027, 0.279, 12.382], [5.414, 3.451, 12.068], [5.298, 10.439, 6.256], [5.645, 5.506, 10.703], [6.791, 2.59, 11.755], [10.113, 4.796, 7.384], [2.876, 5.554, 7.09], [8.895, 7.682, 9.128], [6.994, 2.284, 10.14], [8.106, 3.234, 12.48], [5.865, 10.04, 10.482], [9.086, 8.9, 11.883], [0.048, 2.208, 13.07], [8.03, 8.326, 7.923], [3.168, 4.424, 10.834], [1.516, 6.285, 6.505], [4.737, 9.983, 12.799], [0.501, 0.92, 12.143], [4.183, 9.732, 8.422], [6.67, 1.142, 12.463], [0.881, 2.665, 6.29], [4.234, 6.1, 6.367], [9.204, 8.789, 10.261], [2.792, 8.284, 13.13], [3.397, 9.116, 10.756], [1.959, 5.188, 10.025], [3.01, 3.944, 6.897], [10.464, 6.344, 7.046], [6.355, 4.455, 5.682], [4.367, 0.51, 7.46], [7.722, 6.896, 19.453], [0.273, 1.522, 10.64], [6.264, 6.372, 9.51], [2.219, 2.569, 7.208], [7.271, 3.165, 6.096], [0.379, 2.637, 9.489], [5.379, 7.716, 9.488], [9.401, 7.14, 6.04], [5.075, 1.674, 8.362], [4.845, 6.917, 19.473], [9.208, 10.007, 25.12], [4.461, 1.41, 16.944], [9.263, 3.875, 20.308], [5.708, 8.544, 23.726], [3.643, 8.387, 20.216], [2.208, 0.766, 23.54], [2.209, 3.292, 23.728], [7.459, 0.8, 25.495], [9.197, 2.746, 17.253], [0.673, 4.613, 21.71], [6.484, 10.092, 15.936], [7.457, 7.425, 24.016], [3.956, 6.051, 25.487], [9.332, 9.115, 20.418], [3.981, 1.372, 18.925], [2.209, 10.009, 25.121], [3.959, 8.859, 25.547], [9.206, 0.761, 23.537], [5.688, 0.775, 21.462], [7.262, 1.999, 21.814], [6.415, 2.848, 15.869], [0.729, 1.812, 21.865], [0.472, 6.616, 16.507], [0.586, 2.907, 20.23], [3.958, 0.801, 25.491], [2.208, 8.542, 23.729], [6.371, 7.524, 17.091], [5.709, 6.018, 23.534], [3.743, 5.102, 19.163], [3.958, 2.176, 24.02], [9.208, 3.287, 23.731], [5.708, 4.76, 25.116], [7.455, 3.611, 25.546], [3.957, 7.427, 24.018], [9.42, 5.621, 21.417], [7.457, 8.859, 25.543], [0.72, 8.12, 20.133], [4.335, 7.57, 21.922], [0.46, 3.608, 25.546], [3.842, 3.451, 15.173], [5.709, 10.01, 25.12], [9.21, 8.538, 23.728], [0.456, 6.049, 25.496], [2.238, 7.653, 16.676], [8.966, 8.802, 15.36], [9.212, 6.01, 23.535], [6.932, 5.676, 17.892], [2.202, 6.015, 23.537], [3.959, 3.61, 25.546], [2.224, 1.514, 19.817], [5.697, 6.017, 21.384], [0.458, 7.422, 24.021], [5.891, 4.745, 19.686], [7.29, 3.347, 20.291], [10.019, 1.953, 18.744], [0.459, 8.858, 25.548], [7.458, 6.052, 25.487], [0.164, 7.266, 21.891], [2.208, 4.759, 25.119], [7.457, 2.174, 24.021], [4.561, 10.168, 19.943], [8.256, 5.672, 16.514], [0.459, 2.173, 24.02], [5.708, 3.293, 23.726], [2.566, 6.018, 17.797], [3.912, 3.303, 18.244], [5.722, 1.966, 19.776], [5.711, 0.767, 23.539], [9.208, 4.758, 25.12], [0.456, 0.798, 25.492], [9.562, 4.015, 14.751], [2.187, 5.528, 21.771], [2.159, 8.505, 18.617], [1.131, 9.402, 15.857], [5.698, 7.964, 14.432], [9.861, 9.255, 17.918], [3.227, 6.761, 15.202], [2.273, 6.794, 20.511], [7.708, 8.569, 20.249], [2.188, 0.762, 21.625], [3.82, 4.911, 21.278], [4.857, 3.158, 16.461], [2.004, 9.533, 21.078], [9.977, 9.747, 16.303], [9.847, 5.368, 15.919], [7.402, 4.816, 21.677], [3.996, 8.948, 16.546], [5.636, 8.641, 15.965], [3.864, 1.517, 21.892], [5.223, 4.91, 17.086], [10.36, 6.393, 19.407], [6.805, 9.578, 21.401], [7.059, 9.311, 18.887], [7.416, 7.296, 21.787], [7.677, 3.604, 18.2], [0.874, 5.466, 18.231], [9.501, 0.953, 16.142], [10.487, 4.247, 17.218], [1.75, 4.307, 19.356]]}, "structure_after_r2SCAN": {"cell_angstrom": [10.5, 10.5, 31.0], "elements": "O Si O O O O O O O O O O O Si Si Si O O Si Si O O O O Si Si O Si Si O Si O Si O O O O Si O Si Si O O O Si O O O O O Si O O O O O O O Si O Si O Si O O Si Si Si Si O O O O Hf O O O Hf O O O Hf O O Hf O O Hf Hf O O Hf O O O O Hf O O O O Hf Hf O Hf O Hf Hf O Hf O O O Hf O O Hf O O Hf O O O Hf Hf O Hf O O O O Hf Hf O O Hf O O O O O Hf O O Al O O O O O O Tc Al O Tc O Tc Al O O Tc O O O O O O O Al O O O", "tags": "1001100011101111001100100000111001101100011111010110100111100001110011001211212221112211222111111221212222212112122211212211211122122112211122211111111111111111111111111111", "positions_angstrom": [[7.541, 9.12, 12.322], [8.002, 7.991, 6.338], [7.133, 3.147, 7.709], [7.877, 6.584, 9.789], [1.323, 6.346, 10.943], [8.863, 3.274, 5.802], [6.727, 7.056, 5.952], [1.797, 2.548, 8.788], [9.821, 7.463, 12.372], [4.082, 5.752, 12.872], [1.456, 6.206, 13.516], [3.029, 1.208, 6.874], [10.007, 10.124, 12.361], [6.258, 10.138, 12.052], [9.596, 3.433, 13.084], [3.005, 6.691, 13.687], [7.755, 9.486, 5.677], [6.931, 1.698, 5.452], [4.58, 4.77, 11.648], [3.278, 9.537, 12.314], [6.109, 5.636, 8.084], [7.339, 0.576, 7.813], [0.622, 4.171, 9.97], [2.779, 5.827, 8.69], [5.842, 5.8, 6.497], [6.678, 1.872, 8.58], [9.803, 2.257, 8.257], [6.895, 0.259, 6.254], [4.731, 9.116, 9.783], [10.133, 4.811, 12.419], [0.392, 6.225, 12.289], [10.271, 7.116, 8.47], [10.006, 3.238, 6.939], [2.075, 0.195, 12.354], [5.457, 3.437, 12.061], [5.298, 10.439, 6.256], [5.658, 5.521, 10.714], [6.814, 2.562, 11.719], [10.113, 4.796, 7.384], [2.876, 5.554, 7.09], [8.895, 7.682, 9.128], [6.99, 2.256, 10.119], [8.186, 3.192, 12.298], [5.89, 10.036, 10.467], [9.115, 8.857, 11.866], [0.133, 2.142, 12.972], [8.03, 8.326, 7.923], [3.204, 4.411, 10.839], [1.516, 6.285, 6.505], [4.795, 9.972, 12.792], [0.558, 0.835, 12.085], [4.183, 9.732, 8.422], [6.718, 1.123, 12.446], [0.881, 2.665, 6.29], [4.234, 6.1, 6.367], [9.207, 8.798, 10.244], [2.921, 8.25, 13.211], [3.459, 9.032, 10.782], [1.983, 5.157, 10.033], [3.01, 3.944, 6.897], [10.464, 6.344, 7.046], [6.355, 4.455, 5.682], [4.367, 0.51, 7.46], [7.538, 5.669, 19.444], [0.313, 1.424, 10.578], [6.28, 6.366, 9.508], [2.219, 2.569, 7.208], [7.271, 3.165, 6.096], [0.381, 2.606, 9.489], [5.415, 7.716, 9.451], [9.401, 7.14, 6.04], [5.075, 1.674, 8.362], [4.742, 5.695, 19.344], [9.129, 8.746, 25.048], [4.307, 0.418, 16.556], [9.195, 2.529, 20.244], [5.629, 7.282, 23.654], [3.543, 7.151, 20.162], [2.129, -0.495, 23.468], [2.13, 2.03, 23.656], [7.38, -0.461, 25.424], [9.159, 1.908, 17.1], [0.637, 3.331, 21.585], [6.54, 9.246, 16.772], [7.378, 6.164, 23.944], [3.877, 4.79, 25.416], [9.222, 7.894, 20.167], [3.942, -0.003, 18.625], [2.129, 8.747, 25.049], [3.88, 7.598, 25.476], [9.127, -0.501, 23.465], [5.575, -0.404, 21.364], [7.116, 0.846, 21.7], [6.1, 2.153, 15.578], [0.68, 0.548, 21.729], [0.212, 6.02, 16.418], [0.564, 1.642, 20.092], [3.879, -0.46, 25.419], [2.129, 7.28, 23.657], [5.906, 6.52, 16.955], [5.63, 4.756, 23.463], [3.604, 3.886, 18.994], [3.879, 0.915, 23.949], [9.129, 2.025, 23.66], [5.629, 3.499, 25.045], [7.376, 2.349, 25.474], [3.878, 6.166, 23.946], [9.368, 4.302, 21.336], [7.378, 7.598, 25.471], [0.591, 6.972, 20.26], [4.26, 6.331, 21.828], [0.38, 2.346, 25.474], [3.419, 2.596, 15.151], [5.63, 8.748, 25.048], [9.131, 7.277, 23.656], [0.376, 4.788, 25.424], [1.948, 6.808, 16.776], [8.952, 8.151, 14.929], [9.132, 4.749, 23.463], [6.616, 4.676, 17.892], [2.123, 4.754, 23.466], [3.88, 2.349, 25.474], [2.269, 0.248, 19.676], [5.581, 4.744, 21.292], [0.378, 6.16, 23.95], [5.726, 3.493, 19.597], [7.176, 2.123, 20.126], [10.094, 0.945, 18.414], [0.38, 7.596, 25.476], [7.378, 4.79, 25.416], [0.078, 5.977, 21.887], [2.129, 3.498, 25.047], [7.378, 0.912, 23.95], [4.443, 8.947, 19.996], [7.995, 4.908, 16.617], [0.379, 0.912, 23.948], [5.629, 2.032, 23.654], [2.338, 4.999, 17.697], [3.797, 2.027, 18.149], [5.655, 0.649, 19.562], [5.632, -0.494, 23.467], [9.129, 3.497, 25.048], [0.377, -0.463, 25.42], [9.422, 3.668, 14.661], [2.119, 4.288, 21.7], [1.91, 7.414, 18.693], [0.946, 8.719, 16.083], [5.409, 8.031, 14.683], [9.131, 8.632, 17.581], [3.262, 6.619, 15.286], [2.162, 5.576, 20.452], [7.562, 7.358, 20.298], [2.165, -0.449, 21.547], [3.726, 3.696, 21.162], [4.569, 2.176, 16.286], [1.933, 8.305, 21.114], [9.731, 9.071, 16.09], [9.59, 4.757, 16.004], [7.335, 3.616, 21.509], [3.868, 8.512, 17.226], [5.393, 8.073, 16.353], [3.788, 0.363, 21.856], [4.858, 3.893, 17.117], [10.209, 5.203, 19.466], [6.904, 8.504, 21.474], [6.721, 7.993, 19.004], [7.27, 6.116, 21.746], [7.566, 2.57, 18.06], [0.78, 4.37, 18.328], [9.362, 0.292, 15.778], [10.319, 3.502, 17.125], [1.665, 3.105, 19.221]]}, "run_times": ["melt and quench of 2 cells with the learned potential PET-MAD, 64 runs (172 atoms): 3,551 to 6,414 s each on 4 vCPUs (AMD EPYC, Intel Xeon).", "r²SCAN relaxation, 128 runs (172 atoms): 168 to 1,793 s each on 16 vCPUs (AMD EPYC, Intel Xeon).", "HSE06 single point, 2 runs (172 atoms): 1,101 to 1,253 s each on 16 vCPUs (AMD EPYC, Intel Xeon)."]}